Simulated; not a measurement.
{"formula": "Sr2PbF6", "space_group": "Immm", "property": "refractive index and optical absorption", "method": {"name": "r²SCAN with spin–orbit coupling, by independent particles, with the shift that would give HSE06's gap without the coupling, and without excitons, local fields or phonons", "program": "dft", "known_error": "In our tests it missed 15 measured gaps of compounds of Tl, Pb or Bi by 0.4 eV on average, mostly too low, and eight refractive indices were 4% too high."}, "notes": ["Each transition is smeared by 0.1 eV, which limits how well an onset is placed.", "In our tests on five halides of Tl or Pb, HSE06's gap with the coupling was 0.4 to 1.0 eV narrower than the measured one.", "The remaining notes are on the crystal's structure and ground state.", "Without spin–orbit coupling, the gap in r²SCAN of a halide of Tl or Pb is typically about 10% too narrow.", "With spin–orbit coupling a gap in r²SCAN is usually too narrow, so it needn't be nearer the real one than the gap without."], "values": {"refractive_index_at_long_wavelengths": 1.6, "electronic_permittivity": 2.56, "refractive_index_at_589_nm": 1.62, "birefringence_at_long_wavelengths": 0.001, "birefringence_at_589_nm": 0.001, "abbe_number": 48, "onset_of_direct_absorption_at_1_per_μm_eV": 6.27, "onset_above_band_gap_eV": 0.41, "onset_of_direct_absorption_at_10_per_μm_eV": 6.27, "direct_absorption_at_589_nm_per_μm": 0, "efficiency_of_an_ideal_solar_cell_0.5_μm_thick_by_direct_absorption_percent": 0.0}, "structure": {"cell": {"a": 4.126, "b": 5.838, "c": 12.368}, "sites": [["Sr", "4i", 0, 0, 0.3326], ["Pb", "2a", 0, 0, 0], ["F", "4h", 0, 0.2438, 0.5], ["F", "8l", 0, 0.2532, 0.1688]], "relaxed_in": "r²SCAN", "starting_structure": "a calculated one from the Alexandria database"}, "ground_state": {"method": "r²SCAN", "program": "dft", "energy_above_hull_meV_per_atom": 0, "magnetic_order": "none"}, "notes_on_the_results": {"notes": ["Every transition is moved up by 0.99 eV, which without the coupling would make the least direct gap 6.76 eV, as in HSE06. The coupling narrows r²SCAN's least direct gap by 0.48 eV, to 5.28 eV, which the shift makes 6.27 eV. It narrows r²SCAN's band gap by 0.49 eV, and the same change turns the 6.35 eV in HSE06 into 5.86 eV.", "Up to 13 eV, the mean ε₂, smoothed by 0.1 eV, has peaks of 3.1 at 6.5 eV, 3.5 at 8.0 eV and 2.3 at 9.5 eV.", "Without the coupling, by the same functional and shift, absorption would reach 1 per μm at 6.76 eV, which is 0.41 eV above its band gap of 6.35 eV; the index at 589 nm would be 1.60; the Abbe number would be 54.1; a film's efficiency would be 0.0%."]}, "run_times": {"this_property": ["r²SCAN single point, 2 runs (9 atoms): 8 s (64 k-points) and 15 s (243 k-points) on 4 vCPUs (Intel Xeon).", "HSE06 single point with band energies (9 atoms, 48 k-points, bands at 3 k-points): 12 s on 16 vCPUs (Intel Xeon).", "r²SCAN+SOC single point with band energies (9 atoms, 64 k-points, with a search for the band edges over many further k-points): 6 s on 16 vCPUs (AMD EPYC).", "r²SCAN+SOC single point with independent-particle optics (9 atoms, 135 k-points, 8,640-point k-mesh for the optics, 162 bands): 14 min on 16 vCPUs (Intel Xeon).", "r²SCAN single point with independent-particle optics (9 atoms, 135 k-points, 8,640-point k-mesh for the optics, 81 bands): 58 s on 16 vCPUs (Intel Xeon).", "r²SCAN single point with independent-particle optics (9 atoms, 120 k-points, 60-point k-mesh for the optics, 81 bands, k·p interpolation between the k-points): 46 s on 4 vCPUs (Intel Xeon).", "Together these used 4.2 vCPU-hours."]}}